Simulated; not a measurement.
{"molecule": "YBr2", "what": "The cross section and rate for the ionisation of yttrium dibromide by electrons, with its polarisability, in the gas", "formula": "Br2Y", "about": "Each species is calculated as one molecule in vacuum, in its lowest form found. Molecules are chosen to fill series, and some have never been made.", "series": ["The ions of MBr2, in the gas", "The ions of YX2, in the gas", "The ions of YBrₙ, in the gas"], "method": {"structure": "The lowest form found of the neutral, a doublet, from starts that the learned potential OrbMol-v2 proposed. It was relaxed in ωB97X-D3(BJ), in PySCF.", "cross_section": "The binary-encounter-Bethe (BEB) model of Kim and Rudd (Phys. Rev. A 50, 3954), a formula with no fitted constant, on the binding and kinetic energies of Hartree–Fock orbitals from PySCF 2.15.1. Those are in def2-TZVP. The level with the largest share (98%) of the orbital that ωB97X-D3(BJ)'s ion lacks is moved to ωB97M-V's vertical ionisation energy, as is any that lies above that, and the others keep Hartree–Fock's energies, which are often too deep. The rates depend strongly on those levels, so they're rougher than the peak. It's the total over all the ions that a collision gives, but leaves out excitation followed by autoionisation. Orbitals of like energies are listed together. Atoms beyond Ne have that basis uncontracted, and SBKJC core potentials, after Huo and Kim (Chem. Phys. Lett. 319, 576). Ionisation from those cores is left out.", "on_G₀W₀'s_levels": "The same sum, on ωB97X-D3(BJ)'s orbitals in that basis, with their binding energies from PySCF's G₀W₀ (density-fitted, by analytic continuation), and with no level moved. Each estimates a band of the photoelectron spectrum, without spin–orbit coupling, though beyond about 20 eV a real band often breaks up into satellites. Levels that DFT puts deeper than 40 eV only keep DFT's energies, and are marked so. A level's make-up is Löwdin's, in the free atoms' orbitals. Each spin has levels of its own, which only roughly stand for the ion's multiplets.", "dipole_and_polarisability": "ωB97M-V without its VV10 term, in PySCF, with all electrons in x2c-TZVPPall and diffuse functions. The polarisability is the electronic part alone, from the dipole in small static fields."}, "checks_against_measurements": ["On 1 measured peak cross section of a transition metal's compound, BEB on Hartree–Fock's levels is off by 0.30 Å² (2.0%), but that is too few to judge. BEB on G₀W₀'s levels is off by 9.7%.", "The rates, and the cross sections away from the peak, aren't checked.", "On 23 measured first photoelectron bands of transition metals' compounds (mostly closed shells), G₀W₀ is off by a mean of 0.25 eV (2.6%) and at most 0.7 eV, which passes the limit of 5% that was set beforehand. Their deeper levels aren't checked.", "On 16 measured polarisabilities (of hydrides, halides, three metallocenes and OsO4), ωB97M-V is off by a mean of 0.31 Å³ (3.6%), which passes the limit of 6% that was set beforehand, as do its trends. It had no case like this one, so this counts as unchecked."], "vertical_ionisation_energy_eV": {"ωB97M-V": 6.62, "PBE0-D3(BJ)": 6.64, "r²SCAN-D4": 6.58, "B2GP-PLYP-D3(BJ)": 6.66, "CCSD(T)": 6.67}, "Hartree–Fock_orbitals_[binding_eV,kinetic_eV,electrons]": [[6.9, 12.6, 1, "moved to the ionisation energy"], [11.4, 17.2, 6], [11.5, 16.9, 2], [11.9, 20.3, 2], [12.7, 18.9, 2], [27.2, 14.4, 4], [37.4, 36.1, 6], [62.6, 24.5, 2]], "BEB_cross_section_Å²": {"8 eV": 0.421, "10 eV": 0.975, "12 eV": 1.72, "15 eV": 4.28, "20 eV": 7.58, "30 eV": 10.9, "50 eV": 12.9, "70 eV": 12.8, "100 eV": 11.8, "200 eV": 8.78, "500 eV": 4.91, "1000 eV": 2.92}, "its_peak": {"eV": 57, "Å²": 12.9}, "BEB_rate_coefficient_for_Maxwellian_electrons_m³_per_s": {"kT = 2 eV": {"value": 1.3e-15, "with_the_methods'_highest_and_lowest_ionisation_energies": [1.3e-15, 1.3e-15]}, "kT = 3 eV": {"value": 6.6e-15, "with_the_methods'_highest_and_lowest_ionisation_energies": [6.5e-15, 6.7e-15]}, "kT = 5 eV": {"value": 3.1e-14, "with_the_methods'_highest_and_lowest_ionisation_energies": [3e-14, 3.1e-14]}, "kT = 10 eV": {"value": 1.2e-13, "with_the_methods'_highest_and_lowest_ionisation_energies": [1.2e-13, 1.2e-13]}}, "on_G₀W₀'s_levels": {"G₀W₀_levels_[binding_eV,kinetic_eV,electrons,make-up]": [[6.8, 15.0, 1, "58% Y 5s, 32% Y 4d"], [10.8, 17.5, 6, "95% Br 4p"], [10.9, 17.2, 2, "86% Br 4p"], [11.2, 20.4, 2, "86% Br 4p"], [11.9, 19.2, 2, "84% Br 4p"], [23.2, 14.5, 4, "90% Br 4s"], [33.7, 35.8, 4, "98% Y 4p"], [34.1, 36.3, 2, "100% Y 4p"], [55.4, 24.6, 2, "99% Y 4s", "DFT's"]], "BEB_cross_section_Å²": {"8 eV": 0.328, "10 eV": 0.823, "12 eV": 2.04, "15 eV": 4.91, "20 eV": 8.39, "30 eV": 12.0, "50 eV": 14.1, "70 eV": 14.0, "100 eV": 12.9, "200 eV": 9.53, "500 eV": 5.3, "1000 eV": 3.14}, "its_peak": {"eV": 56, "Å²": 14.2}, "BEB_rate_coefficient_for_Maxwellian_electrons_m³_per_s": {"kT = 2 eV": 1.3e-15, "kT = 3 eV": 7.1e-15, "kT = 5 eV": 3.4e-14, "kT = 10 eV": 1.3e-13}, "agreement": "Its first level, at 6.76 eV, is 2% above ωB97M-V's vertical ionisation energy. Its peak is 10% above that on Hartree–Fock's levels, and its rate at kT = 3 eV is 7% above theirs."}, "in_ωB97M-V": {"dipole_moment_D": 2.8, "mean_polarisability_Å³": 19.0}, "atoms_in_ωB97X-D3(BJ)_Å": "Y 0.000 0.000 0.000; Br -2.394 -0.386 0.821; Br 1.538 -1.365 -1.525", "run_times": ["ωB97X-D3(BJ) relaxations of a neutral species, with its vibrations, and its single points in four functionals and with spin–orbit coupling, and its ions at that structure, its Hartree–Fock orbitals and its dipole in small fields, in PySCF (3 atoms): 441 s on 4 vCPUs (AMD EPYC).", "ωB97X-D3(BJ) single points of a neutral and its cation, with the neutral's Hartree–Fock orbitals and G0W0 levels, in PySCF (3 atoms): 72 s on 4 vCPUs (AMD EPYC)."]}